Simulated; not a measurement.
{"film": "amorphous In–Ga–Zn oxide (In:Ga:Zn = 2:1:3)", "defect": "an oxygen vacancy", "method": "Plane-wave PAW DFT in VASP 6.6.1, with the potentials In_d, Ga_d_GW, Zn, O and H, at 450 eV, in a periodic amorphous cell of about 72 metal atoms, made self-consistent at the one k-point (¼, ¼, ¼). Each run begins with a rough one in PBEsol, which in a charged cell gives a BRMIX warning, as it starts from neutral atoms. Every run is a single point at a structure that r²SCAN relaxed in our DFT code, in a cell that a learned potential had quenched. A defect's structure is a minimum from a search about one site. It needn't be the lowest there, nor its charge the stable one. The cell has one defect for about 100 O, and a uniform background cancels any charge. Its O are matched to the perfect film's by the least movement, which also names any vacant site, and a distance from the defect is from the nearest of that site and its H. The O K edge is the absorption of X-rays by one O's 1s electron, in the dipole approximation, as the mean of three polarisations. The cell is made self-consistent, without spin, with a whole 1s electron or half of one taken from that O and from the cell, in the meta-GGA r²SCAN or LAK. With that density held, the empty levels are found at four special k-points. A line's energy is its level, plus the cost in total energy of the whole hole in the same functional, plus one constant for each method, which puts crystalline ZnO's highest peak at 537.6 eV, the median of seven published spectra, which span 1.1 eV. Lines are Gaussians, 1 eV wide at half height, and there are no vibrations or excitations of a second electron. Everything is for 528 to 548 eV. The edge is where the cross-section first reaches 0.25 Mb, the mean energy is weighted by it, and a peak is a maximum that stands out by 3% of the highest. An initial-state shift is the depth of r²SCAN's 1s level with no hole, less the mean in the perfect cell. For that, the levels of the half of the atoms that lie furthest from the defect are aligned with the perfect cell's. The O is the hydroxyl's, or at a vacancy the one within 4 Å whose level the vacancy changes most, up or down. It's compared with the O at the same site of the perfect film. A film's spectrum would be the mean over all its O. The initial-state shifts aren't corrected for the charged defect's periodic images or background. In, Ga and Zn count as bonded to O within 2.65, 2.35 and 2.5 Å, and to H within 2.45, 2.2 and 2.25, and H to O within 1.3.", "film's_making": "The film is modelled by 7 cubic, periodic and stoichiometric cells of 162 atoms, with no surface and no hydrogen of their own. A learned potential cooled each from a melt, at 10 K/ps from 1,900 to 700 K, at no pressure. 3 more of this film's cells were dropped for beginning to crystallise. r²SCAN relaxed the cells to zero pressure, though a cube keeps a shear stress of about 1 GPa, and aged them: it put a vacancy (neutral, and +2) or a proton at each O, or a hydride beside each metal atom, relaxed, undid that and relaxed again, and kept any form that was over 0.04 eV lower with no O–O or metal–metal bond. A wider search can still find lower ones. A sputtered or ALD film isn't made so, and its structure may differ.", "known_errors": "At three sites in r²SCAN with a whole hole, a 3×3×3 mesh in place of the four k-points changed the cross-section by 1% on average, and moved the edge and peaks by at most 0.1 eV, though a faint peak can come or go. No larger cell was tried, and no second code has repeated a spectrum.", "lab_check": "Six measured peaks of crystalline β-Ga₂O₃, In₂O₃ and Mg(OH)₂ were compared with our nearest ones. On the scale that we had fixed beforehand, from the highest peaks of ZnO and MgO, r²SCAN's with a whole hole were 1.0 eV off on average, or 30% of the peaks' spacing, which misses our bar of 15%. That matched different peaks of MgO, so after seeing the spectra we set the scale here on ZnO alone. On it the miss is 0.5 eV (15%) with a whole hole in either functional, which is no fresh test. Half a hole does as well on the oxides, but gives no separate first peak in the hydroxide. The heights weren't checked, and we found no measured spectrum of a film like these or of a defect.", "series": "O K edges: oxygen vacancies in amorphous In–Ga–Zn oxide (In:Ga:Zn = 2:1:3)", "cell": {"name": "cell 7, site 80", "atoms_with_no_defect": "In24 Ga12 Zn36 O90", "side_Å": 12.76, "film's_density_g/cm³": 6.06}, "charge": "+2", "metals_about_the_vacant_site_in_the_perfect_film": "GaZn2", "atoms_within_4_Å_of_the_defect_or_described_below,_by_their_numbers_in_this_cell,_xyz_in_Å": "the vacant site: 0.00 0.00 0.00; Zn 65: 1.62 1.10 -0.48; O 133: 0.03 2.29 0.12; Ga 33: -0.40 -0.40 -2.31; O 151: 2.28 -0.65 0.23; O 78: 1.02 0.82 -2.34; Zn 50: -0.65 1.80 1.94; Zn 64: 1.62 -1.13 1.94; O 156: 0.07 -2.87 0.21; O 123: -1.93 -1.36 -1.71; O 74: -1.65 1.27 -2.05; Ga 34: -1.15 2.84 -1.18; O 146: 0.89 -1.99 -2.49; In 16: 1.98 -2.63 -0.80; Zn 69: -3.23 0.06 -1.15; O 121: 1.08 1.95 2.61; O 142: 0.39 -0.98 3.39; O 83: 2.87 2.34 0.41; O 73: -2.45 1.93 2.12", "about_this_form": ["A wider search in r²SCAN has since found a lower form at this site and charge.", "The film doesn't go back once this defect is undone, so its changes include a lasting rearrangement."], "O": "atom 133", "is": "the most changed O within 4 Å", "neighbours_(and_how_many_O_each_metal_has)": "Ga at 1.84 Å (4 O), Zn at 2.01 Å (3 O), Zn at 2.07 Å (4 O), In at 2.23 Å (6 O)", "from_the_defect_Å": 2.29, "in_the_perfect_film": "Ga at 1.81 Å (4 O), Zn at 2.03 Å (4 O), In at 2.07 Å (5 O)", "moved_from_there_Å": 0.52, "initial-state_shift_in_r²SCAN_eV": 0.4, "of_which_the_change_from_the_perfect_film_eV": 0.77, "absorption_in_the_perfect_film": {"cross-section_in_Mb_at_every_0.5_eV_from_528_eV": {"r²SCAN, whole hole": "0.00 0.00 0.00 0.00 0.00 0.02 0.07 0.17 0.33 0.50 0.64 0.64 0.61 0.65 0.70 0.77 0.86 0.93 1.01 0.96 0.76 0.64 0.63 0.67 0.73 0.70 0.59 0.50 0.45 0.45 0.44 0.41 0.38 0.36 0.34 0.33 0.32 0.33 0.34 0.33 0.31", "r²SCAN, half a hole": "0.00 0.00 0.00 0.01 0.02 0.05 0.12 0.21 0.31 0.47 0.57 0.57 0.60 0.66 0.73 0.82 0.89 0.96 1.08 1.03 0.88 0.81 0.80 0.88 0.95 0.91 0.78 0.66 0.62 0.59 0.55 0.51 0.49 0.46 0.43 0.41 0.41 0.41 0.39 0.36 0.33", "LAK, whole hole": "0.00 0.00 0.00 0.00 0.01 0.03 0.08 0.19 0.35 0.51 0.63 0.62 0.60 0.63 0.68 0.77 0.84 0.89 0.96 0.90 0.71 0.61 0.60 0.66 0.72 0.68 0.57 0.47 0.44 0.44 0.43 0.39 0.36 0.35 0.33 0.32 0.32 0.33 0.34 0.32 0.29"}, "peaks_in_eV_(and_Mb)": {"r²SCAN, whole hole": "533.2 (0.66), 537.1 (1.02), 540.1 (0.74)", "r²SCAN, half a hole": "537.1 (1.09), 540.1 (0.95)", "LAK, whole hole": "533.2 (0.64), 537.1 (0.97), 540.1 (0.72)"}, "edge_eV": {"r²SCAN, whole hole": 531.76, "r²SCAN, half a hole": 531.72, "LAK, whole hole": 531.7}, "mean_energy_eV": {"r²SCAN, whole hole": 538.73, "r²SCAN, half a hole": 539.07, "LAK, whole hole": 538.7}}, "absorption_with_the_defect": {"cross-section_in_Mb_at_every_0.5_eV_from_528_eV": {"r²SCAN, whole hole": "0.00 0.00 0.00 0.00 0.00 0.00 0.01 0.05 0.16 0.36 0.68 0.99 0.91 0.68 0.61 0.73 0.86 0.92 0.99 1.08 1.01 0.81 0.67 0.67 0.67 0.59 0.54 0.49 0.44 0.40 0.36 0.32 0.29 0.29 0.28 0.28 0.31 0.35 0.36 0.34 0.34", "r²SCAN, half a hole": "0.00 0.00 0.00 0.00 0.00 0.01 0.04 0.10 0.19 0.36 0.66 0.86 0.79 0.67 0.67 0.76 0.87 0.93 1.06 1.25 1.19 0.98 0.92 0.94 0.88 0.83 0.75 0.67 0.61 0.54 0.44 0.37 0.35 0.34 0.34 0.36 0.40 0.41 0.39 0.39 0.37", "LAK, whole hole": "0.00 0.00 0.00 0.00 0.00 0.00 0.02 0.07 0.21 0.44 0.75 0.94 0.80 0.63 0.59 0.72 0.84 0.90 0.97 1.05 0.97 0.76 0.65 0.66 0.64 0.54 0.51 0.48 0.43 0.38 0.34 0.30 0.28 0.28 0.27 0.28 0.32 0.36 0.36 0.33 0.33"}, "peaks_in_eV_(and_Mb)": {"r²SCAN, whole hole": "533.6 (1.01), 537.6 (1.08)", "r²SCAN, half a hole": "533.6 (0.86), 537.6 (1.27), 546.4 (0.41)", "LAK, whole hole": "533.5 (0.94), 537.5 (1.05), 546.7 (0.37)"}, "edge_eV": {"r²SCAN, whole hole": 532.26, "r²SCAN, half a hole": 532.22, "LAK, whole hole": 532.11}, "mean_energy_eV": {"r²SCAN, whole hole": 538.6, "r²SCAN, half a hole": 538.94, "LAK, whole hole": 538.55}}, "change_from_the_perfect_film_eV": {"edge": {"r²SCAN, whole hole": 0.5, "r²SCAN, half a hole": 0.49, "LAK, whole hole": 0.41}, "mean energy": {"r²SCAN, whole hole": -0.13, "r²SCAN, half a hole": -0.13, "LAK, whole hole": -0.15}}, "run_times": ["r²SCAN ground state, with core levels and field gradients, in VASP, 2 runs (161 to 162 atoms): 465 to 583 s each on 16 vCPUs (AMD EPYC, Intel Xeon).", "r²SCAN single point with a core hole, and its absorption at that density, in VASP, 2 runs (161 to 162 atoms): 1,858 to 2,155 s each on 16 vCPUs (AMD EPYC).", "r²SCAN single point with half a core hole, and its absorption at that density, in VASP, 2 runs (161 to 162 atoms): 1,340 to 2,325 s each on 16 vCPUs (AMD EPYC).", "LAK single point with a core hole, and its absorption at that density, in VASP, 2 runs (161 to 162 atoms): 2,535 to 2,565 s each on 16 vCPUs (AMD EPYC).", "LAK ground state, with core levels and field gradients, in VASP, 2 runs (161 to 162 atoms): 627 to 786 s each on 16 vCPUs (AMD EPYC, Intel Xeon)."]}